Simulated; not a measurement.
{"formula": "Mg4In3Ga2", "space_group": "C2/m", "property": "electric field gradients and quadrupole couplings", "method": {"name": "r²SCAN", "program": "dft", "known_error": "In our tests on 74 crystals, 83 quadrupole couplings of various elements lay typically 10% from the measured ones, and within 25% four times in five, though small ones can be far off."}, "notes": ["The gradients are for atoms at rest. Vzz is the tensor's principal value of largest size. A coupling is the size of eQVzz/h, for the isotope's tabulated quadrupole moment Q (Stone, IAEA, INDC(NDS)-0833, 2021). A site's number counts its element's sites in the structure's order.", "Spin–orbit coupling is left out, which can move the gradients at and beside In. In our tests it moved some heavy elements' by next to nothing, and Bi's in Bi₂Se₃ by over half."], "caution": "Some of these results are doubtful; see the notes after them.", "structure": {"cell": {"a": 9.793, "b": 4.304, "c": 10.526, "beta": 117.49}, "sites": [["Mg", "4i", 0.0894, 0, 0.3956], ["Mg", "4i", 0.3608, 0, 0.1153], ["In", "2a", 0, 0, 0], ["In", "4i", 0.293, 0, 0.7753], ["Ga", "4i", 0.373, 0, 0.3895]], "relaxed_in": "r²SCAN", "starting_structure": "a calculated one from the Alexandria database"}, "values": {"sites": {"Mg1": {"Vzz_1e21_V_per_m2": -0.94, "asymmetry": 0.85, "isotope": "25Mg", "quadrupole_coupling_size_MHz": 4.53, "highest_NQR_line_MHz": 1.23}, "Mg2": {"Vzz_1e21_V_per_m2": -0.45, "asymmetry": 0.75, "isotope": "25Mg", "quadrupole_coupling_size_MHz": 2.18, "highest_NQR_line_MHz": 0.601}, "In1": {"Vzz_1e21_V_per_m2": -6.91, "asymmetry": 0.87, "isotope": "115In", "quadrupole_coupling_size_MHz": 129, "highest_NQR_line_MHz": 20.1}, "In2": {"Vzz_1e21_V_per_m2": 4.46, "asymmetry": 0.16, "isotope": "115In", "quadrupole_coupling_size_MHz": 83.3, "highest_NQR_line_MHz": 13.9}, "Ga": {"Vzz_1e21_V_per_m2": -1.21, "asymmetry": 0.88, "Vzz_axis": "at 72° to its shortest bond (to Ga)", "isotope": "69Ga", "quadrupole_coupling_size_MHz": 5.02, "highest_NQR_line_MHz": 2.81}}}, "ground_state": {"method": "r²SCAN", "program": "dft", "energy_above_hull_meV_per_atom": 41, "magnetic_order": "none"}, "notes_on_the_results": {"notes": ["At Ga, a coarser mesh of k-points changes the gradient by 7%.", "By Löwdin's projections, Ga's p orbital along the axis of Vzz holds 1.13 electrons, and the two across it 0.92 each on average. These counts move charge from anions to cations, so they compare only between sites with like neighbours, and to about 0.03 electron. In our tests such counts followed large changes of a gradient, but not always those of about 10%.", "At Mg1, Mg2, In1 and In2, a coarser mesh of k-points may change the gradient by up to a quarter, or by 0.04 × 10²¹ V/m² where it is small.", "Where the asymmetry is near 1, Vzz's sign and axis say little.", "The remaining notes are on the crystal's structure and ground state.", "The crystal's relaxation moved far from the starting structure."]}, "run_times": {"this_property": ["r²SCAN single point with electric field gradients, 2 runs (9 atoms): 10 s (960 k-points) and 38 s (2,304 k-points) on 16 vCPUs (AMD EPYC).", "r²SCAN single point (9 atoms, 540 k-points): 14 s on 16 vCPUs (AMD EPYC).", "Together these used 17 vCPU-minutes."]}}